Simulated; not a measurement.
{"formula": "Sr2Ag2TeSeF2", "space_group": "P4mm", "property": "relaxed structure and formation energy", "method": {"name": "r²SCAN", "program": "dft", "known_error": "On compounds other than oxides and halides in our tests, it missed measured formation enthalpies by 0.06 eV per atom and volumes by 1.6% on average. Its competing phases and elements may have used any of our builds. Put on one zero, their energies agreed within 0.13 meV per atom in nine of ten, but about one magnetic run in fifty ended in another state."}, "notes": ["A learned potential took the relaxation's first steps, and DFT finished it. No distortion of lower symmetry was looked for, except any that an order of spins or orbitals brings, so the crystal may be unstable against one.", "The values with spin–orbit coupling rest on a further run, with no atom moved. All the others leave it out.", "The hull is built from a list of measured and predicted phases of these elements, in the same method. Most of those were relaxed by a learned potential and then loosely by DFT, which in a few left the potential's cell as it was.", "In our tests the cohesive energies of 22 transition metals missed by 0.4 eV per atom on average, and a compound carries its elements' errors in proportion.", "A label such as Sr1 counts that element's sites, in the structure's order.", "Our list of phases has no other structure of this formula, so none was compared.", "r²SCAN puts Cu's and Ag's filled d levels too high, so such a compound's gap is typically 0.6 to 1.1 eV too narrow, and can close.", "With spin–orbit coupling a gap in r²SCAN is usually too narrow, so it needn't be nearer the real one than the gap without."], "structure": {"cell": {"a": 4.245, "c": 9.521}, "sites": [["Ag", "2c", 0.5, 0, 0], ["Sr", "1a", 0, 0, 0.3356], ["Sr", "1b", 0.5, 0.5, 0.6172], ["Te", "1a", 0, 0, 0.794], ["Se", "1b", 0.5, 0.5, 0.1902], ["F", "2c", 0.5, 0, 0.4791]], "relaxed_in": "r²SCAN", "before_relaxation": {"source": "a calculated one from the Open Quantum Materials Database", "space_group": "P4mm", "cell": {"a": 4.264, "c": 9.409}, "sites": [["Ag", "2c", 0.5, 0, 0], ["Sr", "1a", 0, 0, 0.3336], ["Sr", "1b", 0.5, 0.5, 0.6206], ["Te", "1a", 0, 0, 0.7938], ["Se", "1b", 0.5, 0.5, 0.1908], ["F", "2c", 0.5, 0, 0.4797]]}}, "values": {"formation_energy_eV_per_atom": -2.205, "energy_above_hull_meV_per_atom": 17, "cohesive_energy_eV_per_atom": 4.19, "band_gap_eV": 1.51, "gap_is_direct": true, "least_direct_gap_eV": 1.51, "density_g_per_cm3": 6.15, "volume_Å3_per_atom": 21.45, "magnetic_order": "none", "formation_energy_with_spin_orbit_eV_per_atom": -2.202, "band_gap_with_spin_orbit_eV": 1.35, "least_direct_gap_with_spin_orbit_eV": 1.35, "dimensions_of_bonding": 3, "is_polar": true, "nearest_neighbours_Å": {"Sr–F": 2.5, "Ag–Se": 2.79, "Ag–Te": 2.89}, "neighbours": {"Ag": "2 Se at 2.79 Å, 2 Te at 2.89 Å and 4 Ag at 3.00 Å [AgSe₂Te₂ tetrahedron, angles 95 to 116°]", "Sr1": "4 F at 2.52 Å and 4 Se at 3.31 Å", "Sr2": "4 F at 2.50 Å and 4 Te at 3.44 Å [SrF₄Te₄ square antiprism]", "Te": "4 Ag at 2.89 Å and 4 Sr at 3.44 Å", "Se": "4 Ag at 2.79 Å and 4 Sr at 3.31 Å", "F": "4 Sr (2 at 2.50 and 2 at 2.52 Å)"}, "shortest_distances_of_other_pairs_Å": {"Ag–Sr": 3.84}, "lowest_mixture_of_other_formulas": [{"formula": "Ag2Te", "space_group": "P2_1/c", "share_of_atoms": 0.375, "formation_energy_eV_per_atom": -0.103, "structure_is_from": "our own calculations"}, {"formula": "SrF2", "space_group": "Fm-3m", "share_of_atoms": 0.375, "formation_energy_eV_per_atom": -4.24, "structure_is_from": "the Materials Project"}, {"formula": "SrSe", "space_group": "Fm-3m", "share_of_atoms": 0.25, "formation_energy_eV_per_atom": -2.376, "structure_is_from": "the Materials Project"}], "energy_above_that_mixture_meV_per_atom": 17}, "notes_on_the_results": {"notes": ["Through its 2 Te and 2 Se, Ag shares edges with 4 Ag and 4 Sr, and corners with 4 Ag (Ag–Te/Se–Ag 95 to 99°) and 8 Sr. Through its 4 Se and 4 F, Sr1 shares faces with 4 Sr, edges with 4 Ag and 4 Sr, and corners with 8 Ag and 4 Sr. Through its 4 Te and 4 F, Sr2 shares faces with 4 Sr, edges with 4 Ag and 4 Sr, and corners with 8 Ag and 4 Sr.", "The formation energy is relative to fcc Ag, fcc Sr (ferromagnetic in r²SCAN, unlike the real metal; the moments lower that metal by about 8 meV per Sr atom), trigonal Te, trigonal Se and F₂ molecules.", "No moments survive from a start with parallel spins.", "The band gap is direct, at Γ."]}, "run_times": {"relaxation_and_ground_state": ["The learned potential PET-MAD, first guess at the structure, which DFT may not use (8 atoms): 10 s on 4 vCPUs (Intel Xeon).", "r²SCAN single point, 3 runs (8 atoms): from 7 s (32 k-points) to 17 s (216 k-points) on 4 vCPUs (AMD EPYC), summing to 37 s.", "r²SCAN relaxation (8 atoms, 64 k-points, 5 steps): 18 s on 4 vCPUs (AMD EPYC).", "r²SCAN single point with band energies, 2 runs (8 atoms, 64 k-points): 9 s (bands at 3 k-points) and 18 s (bands at 58 k-points) on 4 vCPUs (AMD EPYC).", "r²SCAN+SOC single point with band energies (8 atoms, 32 k-points, bands at 9 k-points): 19 s on 4 vCPUs (AMD EPYC).", "r²SCAN+SOC single point with band energies (8 atoms, 32 k-points, with a search for the band edges over many further k-points): 9 s on 16 vCPUs (AMD EPYC).", "Together these used 9.8 vCPU-minutes."]}}